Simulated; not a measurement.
{"material": "amorphous Al₆₆Mg₂₂Zr₁₂ oxide", "nominal_atomic_percent": {"Al": 26.94, "Mg": 8.98, "O": 59.18, "Zr": 4.9}, "how_its_cells_were_made": "The learned potential PET-MAD-S 1.6 cooled 6 melts of about 100 atoms (starting temperature 3100 to 3600 K) at 68 to 78 K/ps, with its pressure corrected to DFT's, to 45% of their starting temperature, and then to 300 K in a few ps. VASP, in r²SCAN+rVV10 without spin, then relaxed each glass's atoms and volume at 0 K. Springs kept the hot anions from pairing. So fast a quench leaves more disorder than a real glass has, and the composition may really crystallise or unmix.", "cell": "Number 5 of 6. One cell's values scatter about the glass's.", "atoms_in_the_cell": {"Al": 28, "Mg": 9, "O": 61, "Zr": 5}, "structure": {"method": "A learned potential's quench, last relaxed in r²SCAN+rVV10 by our DFT code.", "cubic_cell_side_angstrom": 10.635, "positions_angstrom": {"Al": [[0.71, 3.51, 10.52], [10.63, 4.06, 6.21], [2.08, 3.16, 2.66], [8.29, 5.41, 3.0], [9.8, 8.36, 7.93], [8.39, 3.74, 0.37], [9.81, 9.83, 5.18], [4.46, 1.47, 4.53], [4.83, 2.44, 7.71], [9.82, 9.23, 0.52], [10.01, 1.57, 1.91], [6.96, 7.05, 8.15], [6.31, 8.98, 0.51], [4.34, 9.72, 2.74], [7.78, 6.75, 0.3], [0.79, 5.93, 3.92], [6.25, 6.2, 5.28], [2.54, 9.52, 8.1], [9.86, 5.6, 8.69], [2.32, 8.96, 0.64], [8.11, 1.04, 7.08], [3.85, 3.99, 0.42], [4.39, 5.22, 8.3], [1.77, 1.92, 7.93], [1.16, 8.98, 3.08], [7.46, 4.1, 7.63], [7.3, 8.89, 5.96], [7.26, 1.75, 9.7]], "Mg": [[1.83, 6.44, 9.92], [0.44, 1.56, 4.79], [4.12, 8.63, 5.32], [6.19, 10.14, 8.44], [1.21, 7.43, 6.26], [7.63, 8.28, 3.01], [10.49, 0.54, 9.37], [4.43, 8.12, 9.36], [5.42, 3.88, 3.31]], "O": [[2.32, 0.06, 10.63], [6.43, 0.14, 10.6], [9.46, 4.43, 7.46], [4.23, 9.99, 8.62], [4.89, 5.09, 4.82], [2.64, 9.52, 2.38], [2.8, 8.49, 6.7], [8.57, 0.95, 8.74], [7.18, 6.53, 3.77], [1.3, 7.58, 4.15], [2.59, 7.07, 1.04], [5.24, 6.7, 8.35], [8.14, 8.12, 7.32], [3.5, 5.18, 9.82], [4.48, 7.97, 3.41], [6.05, 1.92, 3.83], [0.78, 2.04, 2.89], [0.66, 2.41, 9.19], [2.37, 8.3, 9.47], [3.48, 2.7, 3.67], [3.16, 5.07, 7.1], [9.98, 9.2, 9.42], [6.57, 8.47, 9.41], [9.86, 3.29, 4.84], [7.85, 3.54, 9.34], [7.46, 2.31, 0.78], [7.53, 2.65, 6.54], [7.43, 3.98, 3.48], [8.35, 9.08, 4.59], [6.18, 7.12, 0.92], [2.02, 4.71, 3.52], [9.96, 3.1, 0.91], [4.56, 0.67, 1.87], [2.18, 3.47, 0.92], [1.41, 0.22, 7.88], [6.4, 9.59, 2.29], [8.58, 1.27, 2.97], [1.35, 2.78, 6.35], [0.94, 5.44, 5.66], [9.34, 0.82, 5.78], [4.55, 4.8, 1.83], [0.31, 5.12, 9.99], [5.9, 7.87, 5.8], [5.59, 3.99, 7.98], [4.81, 2.6, 0.17], [3.37, 2.12, 8.61], [0.36, 10.26, 4.0], [8.39, 8.28, 1.03], [8.13, 5.27, 1.18], [5.99, 1.45, 8.52], [0.56, 8.66, 1.4], [4.25, 2.39, 6.04], [9.87, 0.34, 0.71], [10.51, 8.93, 6.45], [9.89, 5.85, 3.21], [8.26, 6.3, 9.29], [4.31, 10.4, 4.45], [0.15, 6.91, 8.04], [6.93, 10.44, 6.64], [4.44, 8.92, 0.62], [7.14, 5.67, 6.77]], "Zr": [[8.1, 2.45, 4.54], [4.34, 6.83, 1.83], [6.56, 0.98, 1.98], [4.1, 0.76, 10.33], [3.08, 4.21, 5.39]]}}, "density": {"method": "The volume that VASP's r²SCAN+rVV10 gave after the learned potential's quench.", "known_error": "It was 4% from the measured density (root mean square) in 45 oxide glasses and dense films.", "g_per_cm3": 3.32}, "thermal_conductivity": {"method": "Calculated by the harmonic theory of Allen and Feldman, in r²SCAN+rVV10 without spin, by our plane-wave PAW DFT code. That relaxed the cell's atoms again at its volume, to 0.003 eV/Å, and found its force constants by perturbation theory, at 500 eV and Γ. They were interpolated to 4×4×4 wavevectors, with the long-ranged forces of the Born charges. A mode's diffusivity sums its couplings to the others by the heat flux, and we gave that sum's delta function a Gaussian's standard deviation of 1.3 meV, which is four spacings of the lower half of the modes. The modes have Bose–Einstein statistics, and the structure is frozen at every temperature. Anharmonicity, the long free paths of sound waves, any electrons' heat and a film's interfaces are left out.", "known_error": "It usually reads low, and it failed its check on films. For about 55 bulk oxide glasses at room temperature, it gave a median 0.8 of the measured value, and 0.65 to 1.1 for eight in ten. About a quarter of those were measured as diffusivities, which we multiplied by our own heat capacities. For 19 oxide and nitride films the median was 0.8 too, but that range was 0.5 to 1.6, and it predicted the changes between one laboratory's films no better than assuming none. In–Zn and In–Ga–Zn oxides read 0.45 to 0.75, and no oxide of Hf or Zr could be checked. Other temperatures are nearly unchecked, and the cold values can be much lower still, as Si₃N₄'s was at 100 K.", "at_300_k_w_per_m_k": 1.31, "along_x_y_and_z_at_300_k_w_per_m_k": [1.24, 1.35, 1.36], "by_temperature_w_per_m_k": {"100 K": 0.549, "150 K": 0.841, "200 K": 1.05, "250 K": 1.21, "300 K": 1.31, "400 K": 1.45, "500 K": 1.53, "600 K": 1.58}}, "dielectric_response": {"method": "Perturbation theory in r²SCAN+rVV10 by our DFT code, on a shifted 2×2×2 mesh, with the ions' part from the harmonic modes at Γ. One soft mode can dominate that part in a cell.", "known_error": "These weren't themselves checked against measurements. In 356 oxide cells both constants were a median 2% above those of a method in VASP, whose static constant erred by about 25% against measured oxides. That one was 1.6 to 1.8 times too high for five of nine films with much La or Zr, and only 0.4 to 0.6 of the four highest measured constants, those of Nb₂O₅, SrTa₂O₆, LaLuO₃ and a bismuth borate.", "electronic_dielectric_constant": 2.96, "static_dielectric_constant": 9.43, "mean_born_charges_e": {"Al": 2.7, "Mg": 2.05, "O": -1.9, "Zr": 4.35}}, "run_times": ["r²SCAN+rVV10 relaxation, perturbation theory with a field and Allen–Feldman sums in our DFT code (103 atoms): 431 s on 16 vCPUs (AMD EPYC)."]}